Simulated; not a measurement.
{"formula": "SrZrRuO6", "space_group": "P-31c", "property": "magnetic ground state among collinear orders", "method": {"name": "r²SCAN", "program": "dft", "known_error": "On oxides and halides that come out as metals without a U in our tests, it told rightly whether a magnet has a net moment or is an antiferromagnet in 25 of 44, and gave moments to 32 of 38 that have no magnetic order. Its competing phases and elements may have used any of our builds. Put on one zero, their energies agreed within 0.13 meV per atom in nine of ten, but about one magnetic run in fifty ended in another state."}, "notes": ["The moments are spins alone, and a site's is that within a sphere whose radius is about 0.4 of its atom's shortest bond. That holds only a third to three quarters of a 4d or 5d ion's spin.", "The polarisation is averaged over about 0.1 eV.", "Without a U, r²SCAN can turn an insulating oxide or halide with moments into a metal.", "r²SCAN can give a metal moments that are too large, or that the real one lacks, and can choose the wrong order."], "caution": "Some of these results are doubtful; see the notes after them.", "values": {"magnetic_order": "ferromagnetic", "kind_of_order_is_decided_in_this_method": true, "net_moment_μB_per_formula_unit": 2.0, "magnetisation_T": 0.18, "site_moments_μB": {"Ru": 1.13, "O": 0.06}, "spin_polarisation_at_fermi_level_percent": 100, "whole_band_gap_of_the_insulating_spin_eV": 1.76, "list_of_orders": [{"order": "parallel spins", "energy_meV_per_magnetic_atom": 0}, {"order": "spins opposed in none of the Ru–Ru pairs at 5.34 Å and half at 6.11 Å", "energy_meV_per_magnetic_atom": 13.3}, {"order": "spins opposed in none of the Ru–Ru pairs at 5.34 Å and all at 6.11 Å", "energy_meV_per_magnetic_atom": 34}, {"order": "spins opposed in 2/3 of the Ru–Ru pairs at 5.34 Å and 1/3 at 6.11 Å", "energy_meV_per_magnetic_atom": 37}]}, "structure": {"cell": {"a": 5.341, "c": 10.542}, "sites": [["Sr", "2b", 0, 0, 0], ["Zr", "2c", "1/3", "2/3", 0.25], ["Ru", "2d", "2/3", "1/3", 0.25], ["O", "12i", 0.024, 0.386, 0.6471]], "relaxed_in": "r²SCAN", "starting_structure": "a calculated one from the Alexandria database"}, "ground_state": {"method": "r²SCAN", "program": "dft", "energy_above_hull_meV_per_atom": 115}, "notes_on_the_results": {"notes": ["By their coarse meshes of k-points, the list's energies can be several meV off.", "This is the lowest state found from nine collinear starts. The list's distances and energies, per Ru, are from rougher runs with fewer k-points, on the structure relaxed from parallel spins. The list leaves out further states, from +41 up.", "The Ru ions lie on a symmetry axis and, by a rough count from the net moment, may have their d level partly filled. Uniform strains that split it led to no clearly lower state, but no run started from a Jahn–Teller distortion that alternates from ion to ion. So r²SCAN could have missed a gap that needs such a distortion, or an order of the orbitals or charges.", "It is a half-metal, with its gap in the minority spin.", "The ground state leaves out spin–orbit coupling, which is strong on Ru, and can change or remove the moments, and with them the order and any gap."]}}